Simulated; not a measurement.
{"formula": "CaFeO3", "space_group": "Imma", "property": "magnetocrystalline anisotropy and orbital moments", "method": {"name": "r²SCAN with spin–orbit coupling, by second variation with a local stand-in for r²SCAN's exchange–correlation kernel in the spins' response", "program": "dft", "known_error": "On 20 ferromagnetic metals in our tests, given their measured structures and orders, it had the measured easy direction for 15 and the anisotropy constant within a factor of two for 10, but another order can reverse its sign."}, "notes": ["The finest k-mesh has 2,744 points, with 70 empty bands and a smearing of 0.1 eV.", "An element's sites are numbered as they come in the structure.", "The remaining notes are on the crystal's structure and ground state.", "r²SCAN+U can choose the wrong magnetic order, or give one to a crystal that really has none."], "caution": "The crystal's structure or ground state is in some doubt; see the notes after the results.", "values": {"anisotropy_constant_MJ_per_m3": null}, "structure": {"cell": {"a": 5.317, "b": 7.501, "c": 5.377}, "sites": [["Ca", "4e", 0, 0.25, 0.4916], ["Fe", "4a", 0, 0, 0], ["O", "4e", 0, 0.25, 0.9247], ["O", "8g", 0.25, 0.041, 0.25]], "relaxed_in": "r²SCAN+U (U = 2.5 eV on Fe)", "starting_structure": "a calculated one from the Alexandria database"}, "ground_state": {"method": "r²SCAN+U", "program": "dft", "energy_above_hull_meV_per_atom": 9, "magnetic_order": "ferromagnetic"}, "notes_on_the_results": {"notes": ["None of the figures below is given as a value, since it is an oxide or a halide that comes out as a metal, which is often false and then spoils the anisotropy.", "Spin–orbit coupling is added to the collinear state by second variation. In r²SCAN the spin moments within atomic spheres are Fe 3.21, O1 0.15, O2 0.14 μB. This calculation leaves out the U, so its moments and gap differ from the ground state's. The net spin moment gives μ₀M = 0.86 T.", "The easiest direction comes out as c. Spins along b cost 0.0007 meV per magnetic atom more, and along a, the hardest, 0.0108. The barrier between the first two is K = 0.0020 MJ/m³, to within about 0.0122 from the k-points and their smearing.", "Orbital moments within atomic spheres, in second variation, with the spins along c and then along b, and positive where parallel to the atom's spin: Fe 0.010 and 0.010; O1 0.003 and 0.000; O2 0.002 and 0.003 μB.", "The remaining notes are on the crystal's structure and ground state.", "The crystal lies 9 meV per atom above another structure of this formula, one from the Materials Project in space group Pnma.", "The crystal comes out as a metal with its U, which suits insulators: a U favours moments, and an order of charges or orbitals that would open a gap can be missed."]}, "run_times": {"this_property": ["r²SCAN single point with force-theorem magnetic anisotropy, 2 runs (10 atoms, 7×7×7 k-mesh, spin-polarised): 35 s and 91 s (14×14×14 k-mesh for the non-self-consistent bands) on 16 vCPUs (Intel Xeon).", "pymatgen, Ewald sums of magnetic dipoles: 1 s on 4 vCPUs (AMD EPYC).", "Together these used 34 vCPU-minutes."]}}